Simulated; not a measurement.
{"formula": "CaRhF5", "space_group": "C2/c", "property": "elastic stiffness", "method": {"name": "r²SCAN, from the stresses under small strains with the atoms relaxed, at 0 K", "program": "dft", "known_error": "In our tests of r²SCAN on semiconductors and insulators without moments, the bulk modulus was typically 6% from the measured one (167 crystals), and the shear modulus 4%, mostly too high (57)."}, "notes": ["The remaining notes are on the crystal's structure and ground state.", "In our tests on compounds of Rh, Ir, Pd, Pt or Au with oxygen or a halogen, the gap in r²SCAN was typically 30 to 50% narrower than HSE06's, which may itself be too wide."], "caution": "Some of these results are doubtful; see the notes after them.", "values": {"bulk_modulus_GPa": null, "shear_modulus_GPa": null, "young_modulus_GPa": null, "poisson_ratio": null, "elastically_stable": null, "elastic_constants_GPa": null, "density_g_per_cm3": 3.82}, "structure": {"cell": {"a": 9.096, "b": 6.588, "c": 7.59, "beta": 114.59}, "sites": [["Ca", "4e", 0, 0.459, 0.25], ["Rh", "4a", 0, 0, 0], ["F", "4e", 0, 0.0925, 0.25], ["F", "8f", 0.0124, 0.2981, 0.9713], ["F", "8f", 0.2356, 0.0254, 0.6226]], "relaxed_in": "r²SCAN", "starting_structure": "a calculated one from the Alexandria database"}, "ground_state": {"method": "r²SCAN", "program": "dft", "energy_above_hull_meV_per_atom": 33, "magnetic_order": "none"}, "notes_on_the_results": {"notes": ["A strain of about 1% moves atoms by up to 0.25 Å, too far for the stresses to be taken as linear in it, so there are no reliable elastic constants. The crystal is very soft along that motion, or unstable. Atoms of the site F1, counting that element's sites in the structure's order, move furthest, one of them roughly along [201], under the strain ε₂ = −1%, ε₄ = +1.5% (x along a and y in the plane of a and b).", "A linear fit to the stresses all the same gives, in GPa, C₁₁ = 183, C₁₂ = 10.4, C₁₃ = 58.2, C₂₂ = 142, C₂₃ = 46.1, C₃₃ = 127, C₄₄ = 21.9, C₅₅ = 58.9, C₆₆ = 7.2, C₁₅ = 59.2, C₂₅ = −19.3, C₃₅ = −26.3, C₄₆ = −1.0 (atoms relaxed under strains of about 1%, x along a and y in the plane of a and b). Hill's mean of those gives a bulk modulus of 75.2 GPa and a shear modulus of 28.1 GPa. These numbers may be far off, and don't count as results."]}, "run_times": {"this_property": ["r²SCAN relaxation in a fixed cell for the elastic constants, 8 runs (14 atoms, 100 k-points): from 10 s (4 steps) to 68 s (7 steps) on 16 vCPUs, summing to 3.7 min."]}}